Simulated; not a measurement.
{"formula": "Mg4ZrN4", "space_group": "P-1", "property": "band gap under pressure", "method": {"name": "r²SCAN, from cells of slightly less and more volume with the shape and atoms relaxed, at 0 K", "program": "dft", "known_error": "In our tests of r²SCAN on nine mostly stiff crystals without moments, the gap's dE/d ln V was on average 1.0 eV from the measured one and its dE/dP 7 meV per GPa, though a soft crystal's error per GPa can be many times that."}, "notes": ["The remaining notes are on the crystal's structure and ground state.", "The gap in r²SCAN is typically 20 to 30% too narrow, by our tests."], "values": {"gap_slope_with_pressure_meV_per_GPa": 16.3, "gap_slope_with_log_volume_eV": -1.84, "least_direct_gap_slope_with_log_volume_eV": -2.47, "hydrostatic_bulk_modulus_GPa": 113}, "structure": {"cell": {"a": 5.596, "b": 5.639, "c": 8.385, "alpha": 70.53, "beta": 81.18, "gamma": 67.37}, "sites": [["Mg", "2i", 0.2175, 0.3341, 0.2824], ["Mg", "2i", 0.2402, 0.5535, 0.9287], ["Mg", "2i", 0.2445, 0.9963, 0.0808], ["Mg", "2i", 0.2572, 0.7359, 0.5003], ["Zr", "2i", 0.2306, 0.1092, 0.7172], ["N", "2i", 0.0056, 0.0846, 0.3043], ["N", "2i", 0.0219, 0.3168, 0.8826], ["N", "2i", 0.3465, 0.3388, 0.4947], ["N", "2i", 0.4952, 0.8009, 0.8993]], "relaxed_in": "r²SCAN", "starting_structure": "a calculated one from the Materials Project"}, "ground_state": {"method": "r²SCAN", "program": "dft", "energy_above_hull_meV_per_atom": 115, "band_gap_eV": 1.86, "magnetic_order": "none"}, "notes_on_the_results": {"notes": ["With 2% less and more volume (steps of 0.02 in ln V), and the shape and atoms relaxed, the pressure changes by +2.35 and −2.16 GPa, which is a bulk modulus of 113 GPa. Each 1% of volume changes a by 0.35%, b by 0.40% and c by 0.29%, and the angles too.", "The r²SCAN gap changes by +38 meV when squeezed and by −36 meV when stretched, so dE/d ln V is −1.84 eV and dE/dP is 16.3 meV per GPa.", "The least direct gap changes by +49 meV when squeezed and by −49 meV when stretched, so its dE/d ln V is −2.47 eV and its dE/dP is 21.9 meV per GPa."]}, "run_times": {"this_property": ["r²SCAN relaxation in a fixed cell, 11 runs (18 atoms, 196 k-points): from 14 s (1 step) to 36 s (4 steps) on 16 vCPUs (AMD EPYC), summing to 4.9 min.", "r²SCAN single point with band energies, 3 runs (18 atoms, 48 k-points, bands at 96 k-points): 9 to 12 s each on 16 vCPUs (AMD EPYC), summing to 31 s.", "Together these used 87 vCPU-minutes."]}}